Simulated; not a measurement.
{"formula": "BaAuGa2Ge", "space_group": "P4mm", "property": "plasma frequency and Fermi velocity", "method": {"name": "r²SCAN", "program": "The DFT code and BoltzTraP2 26.3.1", "known_error": "In our tests on 28 metals, its plasma frequencies missed the measured ones by 13% in the median and were mostly too high, most of all in the magnets Fe and FeSn, at 1.7 and 2.6 times the measured."}, "notes": ["BoltzTraP2 interpolated the bands from 3915 irreducible k-points. The sums over the Fermi surface are at 300 K, without spin–orbit coupling. The plasma frequency is Drude's, unscreened. All electrons are taken to have one mean free path λ, which isn't calculated. Correlations that make electrons heavier are left out."], "structure": {"cell": {"a": 4.596, "c": 10.744}, "sites": [["Ba", "1a", 0, 0, 0], ["Ba", "1b", 0.5, 0.5, 0.4951], ["Au", "1a", 0, 0, 0.3633], ["Au", "1b", 0.5, 0.5, 0.8693], ["Ga", "1a", 0, 0, 0.61], ["Ga", "1b", 0.5, 0.5, 0.1138], ["Ga", "2c", 0.5, 0, 0.7461], ["Ge", "2c", 0.5, 0, 0.2443]], "relaxed_in": "r²SCAN", "starting_structure": "a calculated one, made by putting other elements into a structure from the Materials Project or the Crystallography Open Database and relaxing it with the learned potential PET-OMat"}, "values": {"plasma_frequency_eV": 4.32, "rms_fermi_velocity_1e5_m_per_s": 7.0, "resistivity_times_mean_free_path_1e-16_ohm_m2": 19.4, "lowest_plasma_frequency_eV": 3.0, "highest_plasma_frequency_eV": 4.85, "resistivity_times_mean_free_path_along_best_axis_1e-16_ohm_m2": 15.3, "resistivity_times_mean_free_path_along_worst_axis_1e-16_ohm_m2": 41.1}, "ground_state": {"method": "r²SCAN", "program": "dft", "energy_above_hull_meV_per_atom": 36, "magnetic_order": "none"}, "notes_on_the_results": {"notes": ["The plasma frequency is 4.85 eV in the ab plane and 3.00 along c, with a root mean square of 4.32. On their own k-mesh, these sums have 0.33 states per eV and atom at the Fermi level.", "The resistivity times λ is 15.3 × 10⁻¹⁶ Ω m² in the ab plane and 41.1 along c, with a harmonic mean of 19.4.", "The remaining notes are on the crystal's structure and ground state.", "The crystal lies 36 meV per atom above another structure of this formula, one built by analogy with a form of BaAuIn₂Ge, in space group I4mm."]}, "run_times": {"this_property": ["r²SCAN single point with band energies (10 atoms, 196 k-points, bands at 40 k-points): 42 s on 4 vCPUs (AMD EPYC).", "r²SCAN single point with band energies, 12 runs (10 atoms, 196 k-points): from 19 s (bands at 228 k-points) to 66 s (bands at 1,470 k-points) on 16 vCPUs (AMD EPYC), summing to 8.4 min.", "BoltzTraP2, band interpolation and Boltzmann transport, 5 runs (10 atoms, 5 bands): from 4 s (40 irreducible k-points) to 17 s (1,470 irreducible k-points) on 4 vCPUs (AMD EPYC), summing to 42 s.", "BoltzTraP2, band interpolation and Boltzmann transport (10 atoms, 5 bands, 3,915 irreducible k-points): 66 s on 32 vCPUs (AMD EPYC).", "Together these used 2.9 vCPU-hours."]}}